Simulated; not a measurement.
{"formula": "Ba2AsSe3Br", "space_group": "Pnma", "property": "point defect", "of": {"defect": "O on Br's site"}, "method": {"name": "r²SCAN+rVV10 supercell at one k-point, searched from several starting structures in PBEsol, corrected for its size, and set against HSE06's band edges", "program": "VASP 6.6.1, with our DFT code for the band edges and the permittivity, and pydefect 0.10.1 for the correction", "known_error": "Twenty-four acceptors' levels were 0.26 eV from measured ones on average, and mostly too deep, and localised holes were up to 0.8 eV too deep; formation energies were 0.5 eV off for Schottky and Frenkel pairs, nearly all in halides, and a like calculation of neutral oxygen vacancies was 0.8 eV off."}, "notes": ["Charges from +1 to −1 were calculated, in a supercell of 56 atoms whose images lie 12.3 Å apart. There, at one mean-value k-point, away from Γ, VASP relaxed ten defect structures with PBEsol, and then, with r²SCAN+rVV10, the best at each charge that the defect held. A relaxation stops, often at its first step in the second functional, once it is predicted to gain under 4 meV more in the first or 8 meV in the second, and that gain is counted. One that runs out of steps may have up to 50 meV left. The size correction (after Kumagai and Oba) uses a static permittivity of 9 to 25 by axis.", "Br₂ and O₂ are taken as no richer than at 1000 K and 1 bar, and all else is at 0 K.", "The remaining notes are on the crystal's structure and ground state.", "The gap in r²SCAN+rVV10 is typically 20 to 30% too narrow, by our tests."], "caution": "Some of these results are doubtful; see the notes after them.", "structure": {"cell": {"a": 12.281, "b": 7.091, "c": 9.993}, "sites": [["Ba", "4c", 0.1291, 0.25, 0.1421], ["Ba", "4c", 0.1592, 0.25, 0.6901], ["As", "4c", 0.4117, 0.25, 0.9715], ["Se", "4c", 0.395, 0.25, 0.2089], ["Se", "8d", 0.209, 0.0017, 0.4175], ["Br", "4c", 0.4479, 0.25, 0.6081]], "relaxed_in": "r²SCAN+rVV10", "starting_structure": "a calculated one from the Open Quantum Materials Database"}, "values": {"host_band_gap_eV": 2.59, "stable_charges": [0, -1], "further_charges_may_be_stable": true, "transition_levels": [{"charges": "0/-1", "above_valence_band_eV": 0.47, "below_conduction_band_eV": 2.12, "kind": "hole localised at the defect"}], "formation_energy_with_fermi_level_at_valence_band_top_eV": {"+1": 3.4, "0": 2.62, "-1": 3.09}, "formation_energy_with_fermi_level_in_mid_gap_eV": 1.8, "growth_for_these_energies": {"favours_the_defect": "most", "chemical_potentials_from_elements_at_0_K_eV": {"O": -2.34, "Br": -1.58}, "in_equilibrium_with": ["solid BaSe from the Materials Project", "solid Ba₂As₂Se₅ from the Materials Project", "solid BaSe₃ from the Materials Project", "solid Ba₃(AsO₄)₂ from the Materials Project"]}, "unpaired_electrons": {"0": 1, "-1": 0}, "capture_of_a_carrier": {"charge_before": 0, "captures": "electron", "zero_phonon_line_eV": 2.12, "relaxation_energy_eV": 0.73, "mean_phonon_energy_meV": 14, "huang_rhys_factor": 51.8, "classical_barrier_to_nonradiative_capture_eV": 0.67, "emission_peak_if_radiative_eV": 1.39, "emission_width_at_300_K_eV": 0.46}}, "ground_state": {"method": "r²SCAN+rVV10", "program": "our DFT code", "energy_above_hull_meV_per_atom": 0, "magnetic_order": "none"}, "notes_on_the_results": {"notes": ["Aligned by the mean electrostatic potential, HSE06's valence-band top lies 0.31 eV below r²SCAN+rVV10's, and its conduction-band bottom 0.24 eV above r²SCAN+rVV10's, whose gap is 2.04 eV with the supercell's settings. Unless it is said below, a deep level stays put while those edges move, so its depth changes by that edge's shift.", "At the level (0/−1) the hole is localised on a single O (one with 3 Ba neighbours). Its energy is taken from the orbital that it empties, in the distorted cell with that orbital filled, since r²SCAN would spread it out, and moves with the valence-band top from r²SCAN to HSE06. It isn't known whether the defect can turn positive, since no starting structure put a second hole into the first one's distortion.", "At a charge of −1, it has 3 Ba at 2.48 to 2.51 Å, where Br had 5 Ba at 3.29 to 3.69 Å, 1 As at 3.66 Å and 2 Se at 3.92 Å (of which 2 Ba are now 4.50 to 5.12 Å away, 1 As is now 3.98 Å away and 2 Se are now 4.30 to 4.80 Å away), and lies 1.2 Å off the site. At a charge of 0 the defect has the localised hole. 85% of its orbital is on one O. The O's 3 bonds to Ba, of 2.48 to 2.51 Å, lengthen by between 0.17 and 0.25 Å.", "At a charge of +1 it or the atoms near it can rearrange, but the best such structure that was found misses being stable by 0.78 eV where it comes nearest: it has 1 Br at 1.89 Å, 2 Ba at 2.70 to 2.92 Å and 1 Se at 3.64 Å, where Br had 5 Ba at 3.29 to 3.69 Å, 1 As at 3.66 Å and 2 Se at 3.92 Å (of which 3 Ba are now 5.17 to 6.78 Å away, 1 As is now 5.97 Å away and 1 Se is now 5.33 Å away), and lies 3.1 Å off the site.", "At a charge of 0 the defect can capture an electron from the conduction-band bottom, which frees 2.12 eV. The atoms then move, by 6.2 amu^½ Å in mass-weighted distance, and give 0.73 eV to phonons, so the emission peaks at 1.39 eV. Of that relaxation, 0.18 eV is the correction for the cell's size, mostly for the ions' polarisation beyond it. The motion and its forces are only those within the cell. By the forces that set off that motion, the phonons' mean energy is 14 meV, and so the Huang–Rhys factor is 52. That makes the band 0.24 eV wide at half its height in the cold, and 0.46 eV at 300 K. The two states' parabolas cross 0.67 eV up, which is the classical barrier to capture without light. Any error in HSE06's gap passes into these energies. Stiff modes rule the phonons' mean energy, so the Huang–Rhys factor is a lower bound. In our tests in GaN, this method's emission peaks were 0.15 to 0.9 eV too low.", "Only the nearest neighbours are listed, so longer bonds may be left out. HSE06 often makes so wide a gap too narrow, by a few tenths of an eV or, in the widest, by over 2 eV, so levels may lie further from one edge or both than is given, and one just inside the true gap may be missed. The edges' error also passes into the formation energies of charged states, and of those with a shallow or localised carrier."]}, "run_times": {"this_property": ["Our DFT code, r²SCAN single point (28 atoms, 12 k-points): 19 s on 4 vCPUs (Intel Xeon).", "Our DFT code, r²SCAN single point (28 atoms, 54 k-points): 11 s on 16 vCPUs (AMD EPYC).", "Our DFT code, r²SCAN single point with band energies, 3 runs (28 atoms): from 14 s (24 k-points, bands at 4 k-points) to 52 s (12 k-points, bands at 49 k-points) on 16 vCPUs (Intel Xeon), summing to 99 s.", "Our DFT code, HSE06 single point with band energies (28 atoms, 12 k-points, bands at 3 k-points): 6.1 min on 32 vCPUs (Intel Xeon).", "Our DFT code, r²SCAN DFPT Γ-point phonons, permittivity and Born charges with their ground state (28 atoms, 24 k-points, 72-point k-mesh for the density and further k-points of its own for the field's response): 9.6 min on 16 vCPUs (Intel Xeon).", "Our DFT code, r²SCAN DFPT Γ-point phonons with their ground state (28 atoms, 72 k-points): 7.7 min on 16 vCPUs (Intel Xeon).", "pydefect, finite-size charge corrections, 12 runs: 2 to 7 s each on 4 vCPUs, summing to 39 s.", "Its runs, timed or not, include those on the perfect crystal, and any on an element, but not those behind its hull of competing phases."]}}